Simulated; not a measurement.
{"material": "amorphous Ca₀.₆Hf₀.₄O₁.₄ on 4H-SiC", "family": "amorphous insulators on GaN and silicon carbide", "design": {"channel": "4H-SiC", "host": "Ca", "guest": "Hf", "share": 0.4, "nitrogen": 0}, "what": "one cell of amorphous Ca₀.₆Hf₀.₄O₁.₄", "formula": "Ca27Hf18O63", "method": "Quenched from the melt with the learned potential PET-MAD, which also gave the vibrations, and relaxed with its cell in r²SCAN (our DFT code). The gap with vibrations is from one snapshot, so its difference from the gap at rest is noisy. A gap is at Γ. It passes over one filled level for every 20 anions, and up to as many empty ones that are spread over fewer than ten atoms. The optical permittivity is from r²SCAN in VASP.", "check_against_measurements": {"summary": "Barriers for holes were compared with 18 photoemission values from three groups, mostly of simple oxides on GaN. A change of insulator within one group's values was 0.63 eV off, against 1.03 eV for predicting no change, but among the metal oxides alone it was hardly better than predicting no change. Barriers for electrons failed the same check (1.6 eV off, no better than no change), and oxynitrides, the interface's own dipole and the other properties are unchecked.", "properties": {"barrier for holes": {"bar": "missed, with an error in a change of 0.63 eV, where 0.5 was allowed and predicting no change gives 1.03", "least_change_taken_as_resolved": "0.65 eV"}}, "failed": {"barrier for electrons": "an error in a change of 1.63 eV, against a bar of 0.50 and 1.60 for predicting no change"}}, "known_limit": "Against 12 measured cases on GaN and SiC, ten of this method's conduction edges were within about 0.8 eV, as often high as low. MgO's was about 3 eV too low, and that of an oxide of Al and Ti 1.5 eV too high. So a change in the barrier for electrons between insulators was no better than predicting none.", "caveats": ["By our own rule, a cell is partly crystallised if its cations' strongest Bragg peak is over half a perfect crystal's. Glassy ones have 0.15 to 0.4 of it, and some lie between.", "The hybrid's gaps of these glasses can miss those of real films by about 2 eV either way. Silica's is 9.9 eV against a measured 8.9 (Afanas'ev and Stesmans, 2000), and MgO's barriers on GaN are 2.3 eV for holes and 0.1 for electrons, against a measured 1.2 and 2.8 (Supardan and colleagues, 2019)."], "quench_ps": 14.1, "partly_crystallised": false, "density_g_cm3": 5.169, "optical_permittivity_zz": 3.231, "gap_ev": {"r2scan": 4.046, "hse06": 5.022, "dielectric_dependent_pbe0": 6.287, "dielectric_dependent_pbe0_with_vibrations": 6.16}, "cations": {"Ca": {"anions_around": 5.407, "median_bond_angstrom": 2.344}, "Hf": {"anions_around": 5.389, "median_bond_angstrom": 2.06}}, "largest_force_left_ev_angstrom": 0.02, "structure_from_learned_potential": {"lattice_angstrom": [[11.928, 0.0, 0.0], [0.0, 11.928, 0.0], [0.0, 0.0, 11.928]], "sites_fractional": [["O", 0.1533, 0.0309, 0.5428], ["O", 0.3949, 0.7434, 0.4169], ["Ca", 0.3464, 0.1577, 0.149], ["O", 0.2178, 0.4429, 0.9223], ["O", 0.9095, 0.1115, 0.09], ["Hf", 0.2745, 0.2748, 0.921], ["O", 0.0688, 0.5779, 0.3575], ["Hf", 0.9058, 0.9411, 0.0897], ["O", 0.3997, 0.9712, 0.5646], ["Ca", 0.7195, 0.0994, 0.9896], ["O", 0.9942, 0.9394, 0.2344], ["Ca", 0.8716, 0.5718, 0.3544], ["O", 0.6524, 0.813, 0.6299], ["Hf", 0.2187, 0.5068, 0.3037], ["O", 0.328, 0.6438, 0.9465], ["Hf", 0.9975, 0.0106, 0.5993], ["O", 0.2701, 0.626, 0.1825], ["Hf", 0.0886, 0.5972, 0.5346], ["Hf", 0.8271, 0.339, 0.9484], ["O", 0.5465, 0.0883, 0.0941], ["O", 0.973, 0.2098, 0.3485], ["O", 0.8087, 0.1982, 0.8558], ["Hf", 0.416, 0.5853, 0.4843], ["Ca", 0.8423, 0.7838, 0.5578], ["Hf", 0.4773, 0.0911, 0.4837], ["Ca", 0.8697, 0.5277, 0.7127], ["O", 0.4878, 0.538, 0.096], ["O", 0.3746, 0.9535, 0.8241], ["Hf", 0.5671, 0.5601, 0.2542], ["O", 0.2091, 0.8633, 0.2915], ["Ca", 0.7763, 0.3203, 0.2317], ["Ca", 0.4325, 0.3332, 0.3603], ["Hf", 0.3145, 0.5207, 0.0593], ["Ca", 0.6619, 0.4392, 0.5098], ["Ca", 0.2577, 0.062, 0.7045], ["O", 0.0661, 0.9162, 0.0189], ["O", 0.9231, 0.3748, 0.0962], ["O", 0.7325, 0.5958, 0.2043], ["O", 0.466, 0.4242, 0.5269], ["Ca", 0.0667, 0.3407, 0.7188], ["O", 0.1806, 0.1144, 0.2364], ["O", 0.5869, 0.5972, 0.4223], ["Ca", 0.5247, 0.958, 0.7043], ["Ca", 0.5712, 0.7958, 0.4403], ["O", 0.2453, 0.3474, 0.3387], ["O", 0.898, 0.7361, 0.833], ["O", 0.9898, 0.3346, 0.8854], ["Ca", 0.854, 0.6297, 0.9788], ["Ca", 0.5451, 0.3522, 0.0786], ["O", 0.722, 0.1595, 0.3074], ["Ca", 0.7552, 0.1885, 0.6794], ["O", 0.0851, 0.3251, 0.5327], ["O", 0.8677, 0.9613, 0.9242], ["Ca", 0.9943, 0.1318, 0.9126], ["O", 0.7088, 0.2825, 0.0523], ["O", 0.0841, 0.5246, 0.6882], ["O", 0.7017, 0.5591, 0.6423], ["O", 0.824, 0.3997, 0.4005], ["Hf", 0.0012, 0.8691, 0.8361], ["Ca", 0.2637, 0.866, 0.4846], ["O", 0.2407, 0.2599, 0.7538], ["Hf", 0.4621, 0.9985, 0.9646], ["O", 0.9018, 0.9043, 0.6945], ["O", 0.0662, 0.0291, 0.7667], ["Hf", 0.9285, 0.2973, 0.4877], ["O", 0.4467, 0.6504, 0.6395], ["Ca", 0.1648, 0.6119, 0.8338], ["Ca", 0.3725, 0.7812, 0.2247], ["O", 0.1437, 0.7946, 0.8142], ["O", 0.4704, 0.1519, 0.3085], ["O", 0.6334, 0.708, 0.8512], ["O", 0.9205, 0.6121, 0.5356], ["O", 0.3632, 0.3478, 0.0571], ["Ca", 0.0338, 0.8006, 0.3582], ["O", 0.5668, 0.7433, 0.2325], ["Ca", 0.2932, 0.3575, 0.5829], ["Ca", 0.1749, 0.1844, 0.4158], ["O", 0.5893, 0.119, 0.6015], ["Ca", 0.04, 0.228, 0.1768], ["O", 0.8492, 0.3487, 0.6326], ["Ca", 0.2703, 0.8366, 0.9414], ["O", 0.3524, 0.2004, 0.5049], ["O", 0.4006, 0.5214, 0.3175], ["O", 0.3846, 0.1545, 0.9447], ["O", 0.7409, 0.95, 0.1888], ["Ca", 0.5118, 0.6879, 0.9843], ["O", 0.7835, 0.4799, 0.8854], ["O", 0.4528, 0.8473, 0.0344], ["Hf", 0.1585, 0.9656, 0.1729], ["O", 0.8979, 0.1393, 0.5594], ["O", 0.5958, 0.395, 0.2601], ["O", 0.5688, 0.9703, 0.3842], ["O", 0.2502, 0.5357, 0.4887], ["Hf", 0.5995, 0.6689, 0.6963], ["O", 0.1194, 0.7544, 0.528], ["O", 0.8449, 0.7779, 0.0935], ["Ca", 0.7465, 0.8599, 0.8206], ["O", 0.0316, 0.5758, 0.9685], ["O", 0.1453, 0.2264, 0.0077], ["Ca", 0.8731, 0.0487, 0.3467], ["O", 0.9419, 0.921, 0.4705], ["O", 0.6073, 0.9926, 0.8741], ["O", 0.1658, 0.4435, 0.148], ["Hf", 0.0658, 0.4269, 0.0127], ["O", 0.8053, 0.7598, 0.3625], ["Hf", 0.7331, 0.7714, 0.2176], ["Hf", 0.6089, 0.0619, 0.2504], ["O", 0.2966, 0.9815, 0.0813]]}, "structure_after_r2scan": {"lattice_angstrom": [[11.673, 0.091, -0.044], [0.091, 12.392, -0.087], [-0.044, -0.087, 11.78]], "sites_fractional": [["O", 0.1521, 0.0231, 0.5391], ["O", 0.3801, 0.7262, 0.4283], ["Ca", 0.3638, 0.1413, 0.1564], ["O", 0.1951, 0.4536, 0.9198], ["O", 0.9115, 0.1034, 0.0953], ["Hf", 0.2783, 0.2858, 0.9255], ["O", 0.0692, 0.5524, 0.3623], ["Hf", 0.9041, 0.939, 0.0869], ["O", 0.4177, 0.9462, 0.5455], ["Ca", 0.7198, 0.1047, 0.9869], ["O", 0.0019, 0.935, 0.2275], ["Ca", 0.8758, 0.5639, 0.3442], ["O", 0.6577, 0.806, 0.6289], ["Hf", 0.2208, 0.4878, 0.3098], ["O", 0.3055, 0.6547, 0.9541], ["Hf", 0.9947, 0.0084, 0.5986], ["O", 0.2484, 0.6104, 0.1932], ["Hf", 0.0876, 0.595, 0.5343], ["Hf", 0.8119, 0.3438, 0.9513], ["O", 0.5493, 0.07, 0.0992], ["O", 0.9872, 0.2091, 0.3502], ["O", 0.816, 0.2068, 0.8555], ["Hf", 0.4196, 0.5764, 0.493], ["Ca", 0.8526, 0.7808, 0.549], ["Hf", 0.4773, 0.0817, 0.4837], ["Ca", 0.8786, 0.5082, 0.7017], ["O", 0.4742, 0.5689, 0.1061], ["O", 0.3723, 0.975, 0.8113], ["Hf", 0.5694, 0.5721, 0.2589], ["O", 0.2169, 0.8631, 0.2898], ["Ca", 0.7744, 0.3116, 0.2312], ["Ca", 0.4577, 0.3381, 0.3467], ["Hf", 0.302, 0.5301, 0.0556], ["Ca", 0.677, 0.4387, 0.5126], ["Ca", 0.2592, 0.0827, 0.6964], ["O", 0.0729, 0.9134, 0.0124], ["O", 0.9163, 0.3576, 0.0939], ["O", 0.7295, 0.6108, 0.1914], ["O", 0.4766, 0.4164, 0.5199], ["Ca", 0.0927, 0.365, 0.7436], ["O", 0.1866, 0.1081, 0.2278], ["O", 0.5907, 0.6, 0.4304], ["Ca", 0.531, 0.9546, 0.7011], ["Ca", 0.5477, 0.8071, 0.4515], ["O", 0.2636, 0.3353, 0.3546], ["O", 0.919, 0.7371, 0.8479], ["O", 0.9531, 0.4082, 0.8686], ["Ca", 0.8265, 0.6316, 0.9809], ["Ca", 0.5689, 0.4058, 0.049], ["O", 0.7293, 0.1604, 0.3143], ["Ca", 0.7492, 0.1855, 0.6763], ["O", 0.0838, 0.3203, 0.5539], ["O", 0.8709, 0.969, 0.92], ["Ca", 0.9886, 0.1248, 0.9106], ["O", 0.6979, 0.2736, 0.0535], ["O", 0.0799, 0.5364, 0.6928], ["O", 0.7064, 0.5508, 0.654], ["O", 0.8355, 0.3959, 0.3933], ["Hf", 0.0081, 0.8735, 0.8323], ["Ca", 0.2557, 0.8588, 0.4941], ["O", 0.2618, 0.2738, 0.7581], ["Hf", 0.4624, 0.0019, 0.9579], ["O", 0.9041, 0.8981, 0.6918], ["O", 0.0677, 0.0308, 0.765], ["Hf", 0.9305, 0.2917, 0.4906], ["O", 0.4528, 0.639, 0.651], ["Ca", 0.1171, 0.6307, 0.8549], ["Ca", 0.3599, 0.7492, 0.2382], ["O", 0.1493, 0.7981, 0.7972], ["O", 0.4776, 0.1519, 0.3185], ["O", 0.6501, 0.7015, 0.8539], ["O", 0.9149, 0.6018, 0.5334], ["O", 0.3828, 0.3805, 0.0232], ["Ca", 0.0308, 0.8015, 0.3483], ["O", 0.5647, 0.7515, 0.253], ["Ca", 0.3014, 0.3464, 0.57], ["Ca", 0.1784, 0.1741, 0.415], ["O", 0.5868, 0.1082, 0.6055], ["Ca", 0.0468, 0.2266, 0.1702], ["O", 0.8203, 0.3428, 0.6178], ["Ca", 0.2767, 0.844, 0.9238], ["O", 0.3418, 0.1721, 0.5299], ["O", 0.4034, 0.5195, 0.3203], ["O", 0.3704, 0.1577, 0.9642], ["O", 0.7542, 0.952, 0.2037], ["Ca", 0.5031, 0.6841, 0.9667], ["O", 0.7149, 0.4713, 0.9373], ["O", 0.4646, 0.8474, 0.9908], ["Hf", 0.1675, 0.9606, 0.1679], ["O", 0.8997, 0.1382, 0.5597], ["O", 0.6075, 0.4145, 0.2482], ["O", 0.5805, 0.969, 0.3841], ["O", 0.2521, 0.5248, 0.4969], ["Hf", 0.6106, 0.6673, 0.6962], ["O", 0.1061, 0.7479, 0.518], ["O", 0.8151, 0.7935, 0.0716], ["Ca", 0.75, 0.8558, 0.8335], ["O", 0.0119, 0.5839, 0.0195], ["O", 0.1212, 0.2504, 0.9801], ["Ca", 0.8864, 0.0521, 0.3399], ["O", 0.9397, 0.9235, 0.4654], ["O", 0.6125, 0.9995, 0.8688], ["O", 0.1676, 0.4216, 0.1518], ["Hf", 0.0517, 0.4346, 0.0196], ["O", 0.8355, 0.7511, 0.346], ["Hf", 0.7318, 0.777, 0.2188], ["Hf", 0.6204, 0.0591, 0.2558], ["O", 0.3089, 0.9735, 0.077]]}, "run_times": ["r²SCAN and HSE06 on the channel's crystal in our DFT code (8 atoms): 8 s on 16 vCPUs (Intel Xeon).", "melt, quench and vibrations of the glass with PET-MAD, 6 runs (108 atoms): 1,564 to 2,542 s each on 4 vCPUs (AMD EPYC).", "r²SCAN relaxation of the glass in our DFT code, 6 runs (108 atoms): 190 to 633 s each on 16 vCPUs (AMD EPYC, Intel Xeon).", "levels of the glass in our DFT code, once with HSE06 and twice with dielectric-dependent PBE0, 6 runs (108 atoms): 453 to 905 s each on 16 vCPUs (AMD EPYC, Intel Xeon).", "melt and quench of the insulator on the channel with PET-MAD, 10 runs (276 atoms): 727 to 1,948 s each on 16 vCPUs (AMD EPYC, Intel Xeon).", "r²SCAN relaxation of the stack in our DFT code, 10 runs (372 atoms): 219 to 561 s each on 16 vCPUs (AMD EPYC, Intel Xeon)."]}